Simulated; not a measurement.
{"formula": "Sn2P2S6", "space_group": "Pc", "property": "surface energy and band edges", "of": {"face": "(0 1 1)", "terminations": ["Sn, with S at 1.25 Å beneath it as cut", "S, with S at 0.43 Å and 2 S at 0.63 Å beneath it as cut"]}, "method": {"name": "r²SCAN on a slab", "program": "dft"}, "notes": ["The slab's two sides differ, so its energy and stress are their means, and any pair of numbers is in the order of the terminations.", "The slab is bare and stoichiometric. A learned potential (PET-OMat) chose its cut.", "The values leave out spin–orbit coupling.", "The remaining notes are on the crystal's structure and ground state.", "The gap in r²SCAN is typically 20 to 30% too narrow, by our tests."], "caution": "Some of these results are doubtful; see the notes after them.", "values": {"mean_surface_energy_J_per_m2": null, "ionisation_energy_eV": null, "electron_affinity_eV": null}, "structure": {"cell": {"a": 6.601, "b": 7.577, "c": 11.885, "beta": 123.88}, "sites": [["Sn", "2a", 0, 0.1042, 0], ["Sn", "2a", 0.4599, 0.3623, 0.5175], ["P", "2a", 0.08, 0.3628, 0.6414], ["P", "2a", 0.3289, 0.1435, 0.7708], ["S", "2a", 0.101, 0.0527, 0.2494], ["S", "2a", 0.3121, 0.4507, 0.1524], ["S", "2a", 0.4889, 0.0681, 0.6723], ["S", "2a", 0.5569, 0.2309, 0.9612], ["S", "2a", 0.8575, 0.2513, 0.4562], ["S", "2a", 0.905, 0.4525, 0.726]], "relaxed_in": "r²SCAN", "starting_structure": "a measured one from the Crystallography Open Database", "slab": {"atoms": 60, "thickness_A": 18.0, "surface_cell": {"a": 6.6, "b": 12.44, "gamma": 89.9}}}, "ground_state": {"method": "r²SCAN", "program": "dft", "energy_above_hull_meV_per_atom": 0, "magnetic_order": "none"}, "notes_on_the_results": {"notes": ["As cut, the slab has an electric field inside, from a polar cut or from charge that passes between its sides, and it wasn't relaxed. Another termination of this face needn't have one. Such a field tilts a slab's levels, and makes its energy depend on its thickness. So its figures are unreliable, and none is given as a value.", "The cut breaks 1.2 Sn–S (2.86 Å) bonds per nm², besides 3.7 Sn–S (3.20 to 3.29 Å) contacts, for the two new faces together.", "The remaining notes are on the crystal's structure and ground state.", "Its volume ends 8% larger than in the measured structure from which it began, which is beyond the usual error."], "on_the_method": {"known_error": "None applies, since it gives no value."}}, "run_times": {"this_property": ["The learned potential PET-OMat, first guess at the structure, which DFT may not use (20 atoms): 13 s on 4 vCPUs (AMD EPYC).", "The learned potential PET-OMat, screening and relaxations of candidate slabs, 4 runs (at most 128 atoms): from 2.3 min (1 face) to 6.8 min (13 faces) on 16 vCPUs (AMD EPYC), summing to 14 min.", "r²SCAN relaxation in a fixed cell, 4 runs (cell with vacuum): from 31 s (40 atoms, 6 k-points, 6 steps) to 3.0 min (120 atoms, 4 k-points, 8 steps) on 16 vCPUs (AMD EPYC), summing to 6.0 min.", "r²SCAN single point, 18 runs: from 11 s (40 atoms, 16 k-points) to 4.2 min (60 atoms, 45 k-points, cell with vacuum) on 16 vCPUs (AMD EPYC), summing to 25 min.", "r²SCAN single point, 5 runs: from 17 s (20 atoms, 30 k-points) to 30 s (40 atoms, 4 k-points, cell with vacuum) on 4 vCPUs (AMD EPYC), summing to 1.9 min.", "r²SCAN single point with band energies, 2 runs (cell with vacuum): 90 s (60 atoms, 12 k-points, bands at 17 k-points) and 4.1 min (120 atoms, 4 k-points, bands at 14 k-points) on 16 vCPUs (AMD EPYC).", "r²SCAN single point with band energies, 2 runs (20 atoms, bands at 1 k-point): 13 s (16 k-points) and 17 s (24 k-points) on 4 vCPUs (AMD EPYC).", "HSE06 single point with band energies (20 atoms, 24 k-points, bands at 6 k-points): 40 s on 32 vCPUs (AMD EPYC).", "HSE06 single point, 2 runs (cell with vacuum): 4.1 min (80 atoms, 1 k-point) and 5.7 min (40 atoms, 4 k-points) on 16 vCPUs (AMD EPYC).", "Together these used 17 vCPU-hours.", "These runs were for 6 cuts of its faces together."]}}